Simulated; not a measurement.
{"formula": "TmBe13", "space_group": "Fm-3c", "property": "electric field gradients and quadrupole couplings", "method": {"name": "r²SCAN", "program": "our DFT code", "known_error": "In our tests on 74 crystals, 83 quadrupole couplings of various elements lay typically 10% from the measured ones, and within 25% four times in five, though small ones can be far off."}, "notes": ["The gradients are for atoms at rest. Vzz is the tensor's principal value of largest size. A coupling is the size of eQVzz/h, for the isotope's tabulated quadrupole moment Q (Stone, IAEA, INDC(NDS)-0833, 2021). A site's number counts its element's sites in the structure's order.", "In our tests on five metals of lanthanides with 4f in the core, each relaxed in both codes, our DFT code's and VASP's gradients at atoms other than the lanthanide and Pt differed by up to a quarter, and small ones and their asymmetries by more.", "Any hyperfine field from the 4f moments of Tm is left out.", "The remaining notes are on the crystal's structure and ground state.", "Tm is calculated as trivalent, with its 4f electrons held in the core, so their moment and levels are left out. Its PAW file is pslibrary's, regenerated with an added f projector that was set by agreement with VASP."], "values": {"sites": {"Tm": {"Vzz_1e21_V_per_m2": 0.0}, "Be1": {"Vzz_1e21_V_per_m2": 0.0}, "Be2": {"Vzz_1e21_V_per_m2": 0.13, "asymmetry": 0.74, "Vzz_axis": "towards a neighbouring Be", "isotope": "9Be", "quadrupole_coupling_size_MHz": 0.163, "highest_NQR_line_MHz": 0.088}}}, "structure": {"cell": {"a": 10.132}, "sites": [["Tm", "8a", 0.25, 0.25, 0.25], ["Be", "8b", 0, 0, 0], ["Be", "96i", 0, 0.1144, 0.1768]], "relaxed_in": "r²SCAN", "starting_structure": "a calculated one from the Materials Project"}, "ground_state": {"method": "r²SCAN", "program": "our DFT code", "energy_above_hull_meV_per_atom": 0, "magnetic_order_without_4f_moments": "none"}, "notes_on_the_results": {"notes": ["At Be2, a coarser mesh of k-points changes the gradient by 7%."]}, "run_times": {"this_property": ["Our DFT code, r²SCAN single point with electric field gradients, 2 runs (28 atoms): 6 s (6×6×6 k-mesh) and 7 s (7×7×7 k-mesh) on 4 vCPUs (AMD EPYC)."]}}